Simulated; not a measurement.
{"formula": "Hf2Cu", "space_group": "I4/mmm", "property": "orbital make-up of the electronic states", "method": {"name": "r²SCAN, with Löwdin's projections of the states", "program": "our DFT code", "known_error": "In our tests on 61 crystals, our DFT code and VASP agreed within 0.05 eV on a centre and 1 point on a share nine times in ten, but another choice of orbitals often changes a share by 10 to 60% of itself, and typically moves a centre by 0.1 eV, or by 0.3 for an early metal's d and 0.7 for a metal's p."}, "notes": ["Our DFT code projects the states on free atoms' orbitals, made orthogonal by Löwdin's method, and our own script averages over energy, so counts and shares are approximate.", "A shell's centre is the mean energy of the middle 80% of its filled states, over all its element's atoms, and its marks are the means around their 10% and 90% points. Its count includes its share of the bonds, so a formally empty shell has one too.", "Energies are from the Fermi level, and states are counted down to −12 eV, or −17 for Hf 5d. A shell may have gaps between its marks, so its centre is a mean and needn't be a level. Weight in a distant band can pull a mark far out, and the centre too.", "Densities of states are of both spins, and are converged to about 5%, except beside narrow peaks and in dips. Those at the Fermi level are averaged over about 0.1 eV, so beside a steep edge they take in its tail.", "These states are calculated without spin–orbit coupling, which would split Hf 5d."], "caution": "Some of these results are doubtful; see the notes after them.", "structure": {"cell": {"a": 3.159, "c": 11.143}, "sites": [["Hf", "4e", 0, 0, 0.344], ["Cu", "2a", 0, 0, 0]], "relaxed_in": "r²SCAN", "starting_structure": "a measured one from the Crystallography Open Database"}, "values": {"filled_shells": {"Hf 5d": {"electrons_per_atom": 3.1, "centre_eV": -1.87, "lower_mark_eV": -4.3, "upper_mark_eV": -0.5}, "Cu 3d": {"electrons_per_atom": 9.6, "centre_eV": -3.53, "lower_mark_eV": -4.1, "upper_mark_eV": -2.5}}, "states_at_the_fermi_level_per_eV_per_atom": 0.47, "mean_states_per_eV_per_atom_in_ranges_from_the_fermi_level": {"−1.5 to 0 eV": 0.89, "−0.3 to 0 eV": 0.39, "0 to 0.3 eV": 0.5, "0 to 1.5 eV": 0.68}, "shares_at_the_fermi_level_percent": {"Hf 5d": 54, "Cu 3d": 4, "the rest": 41}, "states_at_the_fermi_level_per_eV_per_atom_of_its_element": {"Hf 5d": 0.39, "Cu 3d": 0.058}}, "ground_state": {"method": "r²SCAN", "program": "our DFT code", "energy_above_hull_meV_per_atom": 0, "magnetic_order": "none"}, "notes_on_the_results": {"notes": ["Within 1.5 eV of the Fermi level the density of states, per eV and atom and averaged over about 0.1 eV, is highest (1.48) at −0.85 eV. It stays above half of that from −1.73 to −0.48 eV. Within 1.5 eV of the Fermi level it is lowest (0.37) at −0.20 eV.", "The rest of the states lies in shells that aren't named, such as most elements' outer s, or in no orbital, as between the atoms. At the Fermi level it is so large that the named shells are a poor description. Most metals' empty p shells aren't projected on, so their neighbours' counts and shares take in part of that weight."]}, "run_times": {"this_property": ["Our DFT code, r²SCAN single point with density of states (3 atoms, 12×12×12 k-mesh, 22×22×22 k-mesh for the density of states): 27 s on 4 vCPUs (Intel Xeon)."]}}